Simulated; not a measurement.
{"formula": "MgCdGe2As4", "space_group": "I-4", "property": "point defect", "of": {"defect": "interstitial H"}, "method": {"name": "r²SCAN+rVV10 supercell at one k-point, searched from several starting structures in PBEsol, corrected for its size, and set against HSE06's band edges", "program": "VASP 6.6.1, with our DFT code for the band edges and the permittivity, and pydefect 0.10.1 for the correction", "known_error": "Hydrogen's levels were 0.07 eV from measured ones on average in eight semiconductors; formation energies were 0.5 eV off for Schottky and Frenkel pairs, nearly all in halides, and a like calculation of neutral oxygen vacancies was 0.8 eV off."}, "notes": ["Charges from +1 to −1 were calculated, in a supercell of 48 atoms whose images lie 10.9 Å apart. There, at one mean-value k-point, away from Γ, VASP relaxed ten defect structures with PBEsol, and then, with r²SCAN+rVV10, the best at each charge that the defect held. A relaxation stops, often at its first step in the second functional, once it is predicted to gain under 4 meV more in the first or 8 meV in the second, and that gain is counted. One that runs out of steps may have up to 50 meV left. The size correction (after Kumagai and Oba) uses a static permittivity of 13.7 to 13.9 by axis.", "H₂ is taken as no richer than at 1000 K and 1 bar, and all else is at 0 K.", "Only its likeliest places were calculated, so a lower one may have been missed. Only the nearest neighbours are listed, so longer bonds may be left out."], "caution": "The crystal's structure or ground state is in some doubt; see the notes after the results.", "structure": {"cell": {"a": 5.949, "c": 11.142}, "sites": [["Mg", "2a", 0, 0, 0], ["Cd", "2c", 0, 0.5, 0.25], ["Ge", "2b", 0, 0, 0.5], ["Ge", "2d", 0, 0.5, 0.75], ["As", "8g", 0.2232, 0.2532, 0.6232]], "relaxed_in": "r²SCAN+rVV10", "starting_structure": "a calculated one from the Open Quantum Materials Database"}, "values": {"host_band_gap_eV": 1.11, "stable_charges": [1, -1], "transition_levels": [{"charges": "+1/-1", "above_valence_band_eV": 0.88, "below_conduction_band_eV": 0.23}], "formation_energy_with_fermi_level_at_valence_band_top_eV": {"+1": 0.92, "-1": 2.69}, "formation_energy_with_fermi_level_in_mid_gap_eV": 1.48, "growth_for_these_energies": {"favours_the_defect": "most", "chemical_potentials_from_elements_at_0_K_eV": {"H": -0.71}, "in_equilibrium_with": ["H₂ gas at 1000 K and 1 bar"]}}, "ground_state": {"method": "r²SCAN+rVV10", "program": "our DFT code", "energy_above_hull_meV_per_atom": 6, "magnetic_order": "none"}, "notes_on_the_results": {"notes": ["Aligned by the mean electrostatic potential, HSE06's valence-band top lies 0.16 eV below r²SCAN+rVV10's, and its conduction-band bottom 0.18 eV above r²SCAN+rVV10's, whose gap is 0.78 eV with the supercell's settings. Unless it is said below, a deep level stays put while those edges move, so its depth changes by that edge's shift.", "The level (+1/−1) takes more than one electron at once (negative U), and there the charge 0 lies 0.22 eV higher by a hydrogen-like estimate.", "At a charge of +1, it has 1 As at 1.54 Å. At a charge of −1, it has 1 Ge at 1.61 Å, and one Ge atom has moved 0.8 Å towards it.", "The remaining notes are on the crystal's structure and ground state.", "At its size, the gap in r²SCAN+rVV10 is typically 20 to 40% too narrow, by our tests, and can be under half the real one."]}, "run_times": {"this_property": ["Our DFT code, r²SCAN single point, 2 runs (8 atoms): 10 s (4×4×4 k-mesh) and 13 s (200 k-points) on 4 vCPUs.", "Our DFT code, r²SCAN single point with band energies, 3 runs (8 atoms): from 9 s (128 k-points, bands at 3 k-points) to 23 s (128 k-points, bands at 97 k-points) on 4 vCPUs, summing to 45 s.", "Our DFT code, HSE06 single point with band energies (8 atoms, 75 k-points, bands at 2 k-points): 60 s on 16 vCPUs (AMD EPYC).", "Our DFT code, r²SCAN DFPT Γ-point phonons, permittivity and Born charges with their ground state (8 atoms, 200 k-points, further k-points of its own for the field's response): 2.7 min on 16 vCPUs (AMD EPYC).", "pydefect, finite-size charge corrections, 13 runs: 2 to 4 s each on 4 vCPUs, summing to 33 s.", "Its runs, timed or not, include those on the perfect crystal, and any on an element, but not those behind its hull of competing phases."]}}